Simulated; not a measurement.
{"formula": "Ba2Ge", "space_group": "Pnma", "property": "surface energy and band edges", "of": {"face": "(1 0 0)", "termination": "Ba, with Ba at 1.39 Å beneath it as cut"}, "method": {"name": "r²SCAN on a slab, with HSE06 for the band edges that are marked so", "program": "dft", "known_error": "In our tests on ten faces, ionisation energies were on average 0.4 eV off in HSE06 and 0.8 in r²SCAN, and up to 1.1 and 1.7 too low (MgO), and seven faces' affinities 0.3 and 0.4 eV off on average, and up to 0.9 and 1.2; the surface energy is untested."}, "notes": ["The band edges given are the crystal's own.", "The surface stress is rough: in our test on one face of a metal, it went from 0.8 to 1.9 N/m with the mesh and the thickness.", "The cut isn't flat, but goes round some atoms.", "The Ba–Ba pairs were taken for bonds by their distances alone. Here those atoms are at most weakly bonded to each other, so those pairs are better read as contacts.", "The slab is bare and stoichiometric. A learned potential (PET-OMat) chose its cut and starting positions, from which r²SCAN relaxed it, with its middle held. A reconstruction may have been missed."], "caution": "Some of these results are doubtful; see the notes after them.", "structure": {"cell": {"a": 8.485, "b": 5.443, "c": 10.143}, "sites": [["Ba", "4c", 0.0173, 0.25, 0.1716], ["Ba", "4c", 0.1466, 0.25, 0.5846], ["Ge", "4c", 0.2491, 0.25, 0.9017]], "relaxed_in": "r²SCAN", "starting_structure": "a measured one from the Crystallography Open Database", "slab": {"atoms": 36, "thickness_A": 25.5, "surface_cell": {"a": 5.44, "b": 10.14, "gamma": 90.0}}}, "values": {"surface_energy_J_per_m2": 0.56, "ionisation_energy_eV": 1.89, "electron_affinity_eV": 1.71, "ionisation_energy_hse06_eV": 1.88, "electron_affinity_hse06_eV": 1.57, "work_function_eV": 1.87, "gap_at_face_eV": 0.0, "tensile_surface_stress_averaged_over_directions_N_per_m": 0.9, "outer_atoms_move_out_from_slab_middle_A": {"Ba": -0.58}}, "ground_state": {"method": "r²SCAN", "program": "dft", "energy_above_hull_meV_per_atom": 0, "magnetic_order": "none"}, "notes_on_the_results": {"notes": ["Relaxing moves Ba atoms by up to 1.2 Å, so the values are of a face that has rearranged, and may no longer end as it was cut.", "The face has states of its own at the Fermi level. Moments or a larger reconstruction could open a gap and lower the energy.", "HSE06 was run on a mesh that is coarse for a slab with no gap, so its band edges are less sure.", "The cut breaks 14.5 Ba–Ba (4.04 to 4.33 Å) and 7.2 Ba–Ge (3.37 to 3.38 Å) bonds per nm², besides 7.2 Ba–Ge (4.10 Å) contacts, for the two new faces together.", "Another cut of this face gives 0.51 J/m².", "The remaining notes are on the crystal's structure and ground state.", "In r²SCAN, a gap as narrow as this crystal's is often half the real one, or less."]}, "run_times": {"this_property": ["The learned potential PET-OMat, first guess at the structure, which DFT may not use (12 atoms): 7 s on 4 vCPUs (Intel Xeon).", "The learned potential PET-OMat, screening and relaxations of candidate slabs, 3 runs (at most 128 atoms): from 45 s (1 face) to 4.2 min (13 faces) on 16 vCPUs (AMD EPYC), summing to 5.8 min.", "r²SCAN relaxation in a fixed cell, 10 runs (cell with vacuum): from 24 s (24 atoms, 9 k-points, 5 steps) to 76 s (36 atoms, 28 k-points, 5 steps) on 16 vCPUs (AMD EPYC), summing to 6.7 min.", "r²SCAN single point, 10 runs: from 18 s (12 atoms, 490 k-points) to 1.9 min (36 atoms, 70 k-points, cell with vacuum) on 16 vCPUs (AMD EPYC), summing to 7.0 min.", "r²SCAN single point, 7 runs: from 24 s (12 atoms, 84 k-points) to 65 s (24 atoms, 12 k-points, cell with vacuum) on 4 vCPUs (AMD EPYC), summing to 4.5 min.", "r²SCAN single point with band energies, 4 runs (36 atoms, cell with vacuum): from 52 s (18 k-points, bands at 18 k-points) to 2.2 min (70 k-points, bands at 22 k-points) on 16 vCPUs (AMD EPYC), summing to 5.4 min.", "r²SCAN single point with band energies, 2 runs (12 atoms, bands at 1 k-point): 16 s (32 k-points) and 17 s (54 k-points) on 4 vCPUs (AMD EPYC).", "HSE06 single point with band energies, 2 runs (12 atoms, 32 k-points): 18 s (bands at 2 k-points) and 59 s (bands at 4 k-points) on 32 vCPUs.", "HSE06 single point, 4 runs (24 atoms, cell with vacuum): from 6.7 min (4 k-points) to 17 min (12 k-points) on 16 vCPUs (AMD EPYC), summing to 49 min.", "Together these used 21 vCPU-hours.", "These runs were for 4 cuts of its faces together."]}}